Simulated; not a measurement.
{"formula": "WC", "space_group": "P-6m2", "property": "the elastic constants, and the bulk, shear and Young's moduli", "method": {"name": "small strains, starting from the crystal as relaxed in MS2", "program": "VASP 6.6.1", "run_in": "MS2", "as_run": ["VASP strained the relaxed crystal, in MS2."], "in_general": "The cell is strained slightly along each independent direction, its atoms are relaxed, and the elastic constants are read from the stresses, in the ground state's own method and magnetic order. The moduli are Hill's means for a dense polycrystal at 0 K. They say how a perfect crystal gives at first, and nothing of when it yields or breaks. Our DFT code, VASP or ABINIT gives the forces and stresses, and our own scripts fit the constants to them. Outside our DFT code they also relax the atoms, and they correct VASP's stress for its cutoff."}, "notes": ["VASP strained the relaxed crystal, in MS2."], "structure": {"cell": {"a": 2.9, "c": 2.83}, "sites": [["W", "1a", 0, 0, 0], ["C", "1d", "1/3", "2/3", 0.5]], "relaxed_in": "MS2", "starting_structure": "a measured one from the Crystallography Open Database"}, "values": {"bulk_modulus_in_GPa": 413, "shear_modulus_in_GPa": 300, "Young's_modulus_in_GPa": 724}, "notes_on_the_results": {"notes": ["Elastic constants in GPa (atoms relaxed under strains of about 2%, x along a and y in the plane of a and b): C₁₁ = 742, C₁₂ = 250, C₁₃ = 186, C₃₃ = 1003, C₄₄ = 326.", "A polycrystal, by Hill's mean: bulk modulus 413 GPa, shear modulus 300 GPa, Young's modulus 724 GPa, Poisson's ratio 0.21."]}, "run_times": {"this_calculation": ["The learned potential PET-OMat, finite-difference Hessian to precondition DFT's relaxation, 4 runs (2 atoms): 1 to 9 s each on 4 vCPUs (AMD EPYC), summing to 19 s.", "VASP, MS2 relaxation in a fixed cell for the elastic constants, 2 runs (2 atoms, 22,736 k-points, 1 step): 50 to 52 s each on 16 vCPUs (Intel Xeon).", "VASP, MS2 relaxation in a fixed cell for the elastic constants, 2 runs (2 atoms, 22,736 k-points): 6.8 min (3 steps) and 8.8 min (2 steps) on 32 vCPUs (AMD EPYC).", "Together these used 8.8 vCPU-hours."]}}